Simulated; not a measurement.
{"formula": "C10H11NO3S", "space_group": "P-1", "property": "spin–orbit splittings at the band edges", "method": {"name": "r²SCAN with spin–orbit coupling", "program": "dft", "known_error": "In our tests on 11 semiconductors with no atom heavier than tellurium, r²SCAN's split-off energies were typically 5% under the measured ones (in Carrier and Wei, arXiv:cond-mat/0403409), while its gaps are usually too narrow, and its spin splittings have had only one test against measurement (Sakano et al., arXiv:1205.3005)."}, "notes": ["The bands, and so the gap, were made self-consistent with spin–orbit coupling, with no atom moved.", "The crystal has an inversion, which with time reversal keeps every level twofold, so no band's spins are split.", "Coordinates of k are in the reciprocal axes of the conventional cell.", "The remaining notes are on the crystal's structure and ground state.", "In a crystal of molecules, the gap in r²SCAN+rVV10 was typically 35 to 45% narrower than by G₀W₀ in our tests."], "values": {"r²SCAN_gap_without_the_coupling_eV": 3.7, "r²SCAN_gap_with_the_coupling_eV": 3.7, "valence_top_at": "zone-boundary point k = (0, 0, 0.5)", "conduction_bottom_at": "near k = (0.29, 0.19, −0.21)", "valence_spin_splitting_meV": 0, "valence_spin_splitting_coefficient_α_eV_Å": 0, "conduction_spin_splitting_meV": 0, "conduction_spin_splitting_coefficient_α_eV_Å": 0}, "structure": {"cell": {"a": 8.093, "b": 8.515, "c": 8.666, "alpha": 99.41, "beta": 108.05, "gamma": 115.44}, "sites": [["C", "2i", -0.0159, 0.3832, 0.1534], ["C", "2i", 0.0816, 0.8381, 0.1055], ["C", "2i", 0.0946, 0.7868, 0.5185], ["C", "2i", 0.1474, 0.7492, 1.0111], ["C", "2i", 0.1188, 0.2086, 0.9704], ["C", "2i", 0.1853, 0.4284, 0.2314], ["C", "2i", 0.2284, 0.1359, 0.9041], ["C", "2i", 0.2487, 0.9591, 0.6743], ["C", "2i", 0.2475, 0.3383, 0.1361], ["C", "2i", 0.3796, 0.116, 0.6281], ["H", "2i", -0.0003, 0.6746, 0.552], ["H", "2i", -0.0029, 0.8153, 0.4235], ["H", "2i", 0.0725, 0.5489, 0.7784], ["H", "2i", 0.1845, 0.9432, 0.2324], ["H", "2i", 0.1752, 0.741, 0.4604], ["H", "2i", 0.3037, 0.7842, 0.0638], ["H", "2i", 0.2868, 0.5277, 0.3614], ["H", "2i", 0.2863, 0.1392, 0.5236], ["H", "2i", 0.3403, 0.931, 0.7754], ["H", "2i", 0.4761, 0.0802, 0.585], ["H", "2i", 0.4754, 0.2445, 0.7384], ["O", "2i", 0.1318, 0.0171, 0.7467], ["O", "2i", 0.3575, 0.4751, 0.7889], ["O", "2i", 0.4785, 0.7235, 0.6703], ["N", "2i", 0.4149, 0.1947, 0.0065], ["S", "2i", 0.4826, 0.348, 0.1909]], "relaxed_in": "r²SCAN+rVV10", "starting_structure": "a measured one from the Crystallography Open Database"}, "ground_state": {"method": "r²SCAN+rVV10", "program": "dft", "energy_above_hull_meV_per_atom": 227, "magnetic_order": "none"}, "notes_on_the_results": {"notes": ["Without the coupling, neither edge is a threefold level that lies clear of the other bands, so no split-off energy is given.", "The remaining notes are on the crystal's structure and ground state.", "Its volume ends 7% smaller than in the measured structure from which it began. The calculation leaves out thermal and zero-point expansion."]}, "run_times": {"this_property": ["r²SCAN single point, 2 runs (52 atoms): 7 s (3×3×3 k-mesh) and 27 s (100 k-points) on 16 vCPUs (Intel Xeon).", "r²SCAN single point with band energies, 2 runs (52 atoms, 3×3×3 k-mesh): 19 s (bands at 46 k-points) and 80 s (bands at 120 k-points) on 16 vCPUs (Intel Xeon).", "r²SCAN+SOC single point with band energies (52 atoms, 3×3×3 k-mesh, with a search for the band edges over many further k-points): 40 s on 16 vCPUs (Intel Xeon).", "Together these used 46 vCPU-minutes."]}}